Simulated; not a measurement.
{"formula": "Ag2SnTe3", "space_group": "Cmc2_1", "property": "band gap under pressure", "method": {"name": "r²SCAN+rVV10, from cells of slightly less and more volume with the shape and atoms relaxed, at 0 K", "program": "dft", "known_error": "In our tests of r²SCAN on nine mostly stiff crystals without moments, the gap's dE/d ln V was on average 1.0 eV from the measured one and its dE/dP 7 meV per GPa, though a soft crystal's error per GPa can be many times that."}, "notes": ["The remaining notes are on the crystal's structure and ground state.", "The ground state's two gaps alone don't show whether spin–orbit coupling has inverted the bands.", "r²SCAN+rVV10 puts Cu's and Ag's filled d levels too high, so such a compound's gap is typically 0.6 to 1.1 eV too narrow, and can close.", "With spin–orbit coupling a gap in r²SCAN+rVV10 is usually too narrow, unless the bands are inverted, so it needn't be nearer the real one than the gap without."], "caution": "Some of these results are doubtful; see the notes after them.", "values": {"gap_slope_with_pressure_meV_per_GPa": 28.2, "gap_slope_with_log_volume_eV": -1.21, "least_direct_gap_slope_with_log_volume_eV": -1.21, "hydrostatic_bulk_modulus_GPa": 43.1}, "structure": {"cell": {"a": 13.549, "b": 7.816, "c": 7.472}, "sites": [["Ag", "8b", 0.1654, 0.1611, 0], ["Sn", "4a", 0, 0.3297, 0.4764], ["Te", "4a", 0, 0.3265, 0.8597], ["Te", "8b", 0.1693, 0.17, 0.369]], "relaxed_in": "r²SCAN+rVV10", "starting_structure": "a calculated one from the Open Quantum Materials Database"}, "ground_state": {"method": "r²SCAN+rVV10", "program": "dft", "energy_above_hull_meV_per_atom": 48, "band_gap_eV": 0.24, "band_gap_with_spin_orbit_eV": 0.07, "magnetic_order": "none"}, "notes_on_the_results": {"notes": ["With 1% less and more volume (steps of 0.01 in ln V), and the shape and atoms relaxed, the pressure changes by +0.44 and −0.42 GPa, which is a bulk modulus of 43.1 GPa. Each 1% of volume changes a by 0.35%, b by 0.36% and c by 0.29%.", "The r²SCAN+rVV10 gap changes by +12 meV when squeezed and by −12 meV when stretched, so dE/d ln V is −1.21 eV and dE/dP is 28.2 meV per GPa.", "The gap stays direct, so the least direct gap has nearly the same slope.", "Spin–orbit coupling more than halves the gap in r²SCAN+rVV10, so these values, which leave it out, may be far off.", "The remaining notes are on the crystal's structure and ground state.", "Another structure of this formula, one built by analogy in space group Cc, lies 9 meV per atom below the crystal."]}, "run_times": {"this_property": ["r²SCAN+rVV10 relaxation in a fixed cell, 6 runs (12 atoms, 90 k-points): from 16 s (1 step) to 45 s (6 steps) on 16 vCPUs (AMD EPYC), summing to 3.0 min.", "r²SCAN+rVV10 single point with band energies, 3 runs (12 atoms, 72 k-points, bands at 76 k-points): 23 to 25 s each on 16 vCPUs (AMD EPYC), summing to 72 s.", "Together these used 67 vCPU-minutes."]}}